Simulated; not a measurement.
{"formula": "Y(OH)3", "space_group": "P6_3/m", "property": "effective masses", "method": {"name": "r²SCAN without spin–orbit coupling or phonons, as the bare bands' conductivity masses, averaged over each edge's carriers at 300 K", "program": "The DFT code and BoltzTraP2 26.3.1", "known_error": "In our tests against HSE06 with spin–orbit coupling, r²SCAN's mean masses were 8% off for the electrons of 12 semiconductors and 13% off for the holes of nine, which were mostly too light."}, "notes": ["A carrier's mass is the harmonic mean over directions.", "The distance to the next band is the least at one k-point, among the states within 0.1 eV of the edge.", "The remaining notes are on the crystal's structure and ground state.", "The gap in r²SCAN is typically 20 to 30% too narrow, by our tests."], "caution": "The crystal's structure or ground state is in some doubt; see the notes after the results.", "structure": {"cell": {"a": 6.28, "c": 3.532}, "sites": [["Y", "2c", "1/3", "2/3", 0.25], ["O", "6h", 0.396, 0.0846, 0.25], ["H", "6h", 0.2767, 0.1381, 0.25]], "relaxed_in": "r²SCAN", "starting_structure": "a measured one from the Crystallography Open Database"}, "values": {"electron_mass_mₑ": 0.63, "electron_masses_by_direction_mₑ": {"in the ab plane": 0.65, "along c": 0.59}, "electron_density_of_states_mass_mₑ": 0.62, "effective_density_of_conduction_states_at_300_K_per_cm3": 1.2e+19, "conduction_bottom_at": "Γ", "distance_to_the_next_conduction_band_eV": 1.7, "hole_mass_mₑ": 1.3, "hole_masses_by_direction_mₑ": {"in the ab plane": 2.3, "along c": 0.71}, "hole_density_of_states_mass_mₑ": 1.4, "effective_density_of_valence_states_at_300_K_per_cm3": 4.4e+19, "valence_top_at": "Γ", "distance_to_the_next_valence_band_eV": 0.65}, "ground_state": {"method": "r²SCAN", "program": "dft", "energy_above_hull_meV_per_atom": 0, "magnetic_order": "none"}, "notes_on_the_results": {"notes": ["The remaining notes are on the crystal's structure and ground state.", "Learned potentials relaxed some other structures of this formula and put them higher, and DFT didn't calculate them, so one may still be lower."]}, "run_times": {"this_property": ["r²SCAN single point with band energies, 3 runs (14 atoms, 112 k-points): from 7 s (bands at 63 k-points) to 10 s (bands at 56 k-points) on 4 vCPUs (AMD EPYC), summing to 24 s.", "r²SCAN single point with band energies, 2 runs (14 atoms, 112 k-points, bands at 320 k-points): 5 to 7 s each on 16 vCPUs (AMD EPYC).", "BoltzTraP2, band interpolation and Boltzmann transport (14 atoms, 2 bands, 194 irreducible k-points): 6 s on 4 vCPUs (AMD EPYC).", "Together these used 5.2 vCPU-minutes."]}}